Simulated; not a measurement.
{"formula": "Zn2SnO4", "space_group": "P4_122", "property": "a dopant's or impurity's charge states, levels and formation energy", "of": {"defect": "Ce on Zn's site", "site": ["Zn", "4c", 0.2538, 0.2538, 0.375]}, "series": ["Guests on Zn's site in Zn2SnO4 (P4_122)", "Ce on Zn's site in different crystals"], "results": {"r²SCAN": {"method": {"name": "r²SCAN supercell at one k-point, searched from several starting structures in PBEsol, corrected for its size, and set against HSE06's band edges, with the energies of the states that are stable or nearly so from a larger supercell of 280 atoms", "program": "VASP 6.6.1 for the supercells and the alignment of the band edges, and our DFT code for the host's permittivities, gap in HSE06 and competing phases, with our own scripts for the search, the relaxations and the size correction", "known_error": "Levels of a 4f shell weren't checked against measurement. In r²SCAN, Eu's lay 1.1 and 2.9 eV nearer the valence band, in two crystals, than an empirical model of spectra puts them. Formation energies were checked only for 8 interstitial 3d metals in Si, and were 0.43 eV (16%) from measured ones on average, and mostly too low.", "formation_energies": "They are VASP's, all lowered by 0.08 eV, which is our DFT code's difference from it on single points at a charge of +2, each with its own elements. That is because VASP's PAW files here are lighter."}, "values": {"host_band_gap_in_HSE06_eV": 3.27, "stable_charges": [2, 1, 0], "further_charges_may_be_stable": true, "transition_levels": [{"charges": "+2/+1", "above_valence_band_eV": 2.11, "below_conduction_band_eV": 1.17}, {"charges": "+1/0", "above_valence_band_eV": null, "below_conduction_band_eV": null}], "formation_energy_with_fermi_level_at_valence_band_top_eV": {"+2": -3.57, "+1": -1.46, "0": null}, "formation_energy_with_fermi_level_in_mid_gap_eV": -0.3, "growth_for_these_energies": {"favours_the_defect": "most", "chemical_potentials_from_elements_at_0_K_eV": {"Ce": -5.57, "Zn": -0.48}, "in_equilibrium_with": ["the phases into which the crystal would decompose, in its place", "elemental Sn", "solid ZnO from the Materials Project", "solid SnO₂ from the Materials Project", "solid Ce₂Sn₂O₇ (structure by analogy)"]}, "unpaired_electrons": {"+2": 0, "+1": 1}}, "bader_charges": {"method": "Bader's partition of r²SCAN's density in our DFT code, on VASP's structures and spins, in units of e. They are usually much smaller than formal charges.", "by_the_cell's_charge": {"+2": {"guest": 2.4, "atom_that_it_replaces": 1.35, "nearest_neighbours": [{"element": "O", "count": 4, "mean_charge": -1.27, "in_the_perfect_crystal": -1.31}]}, "+1": {"guest": 2.15, "atom_that_it_replaces": 1.35, "nearest_neighbours": [{"element": "O", "count": 4, "mean_charge": -1.32, "in_the_perfect_crystal": -1.31}]}}}, "second_code": {"method": "Our DFT code repeated the stable states in r²SCAN as single points on VASP's structures and spins, with its own PAW files and its own energies of the elements. It then searched each for a lower electronic state, with the spin free and the atoms held. The structures, the band edges, any change in a larger supercell and any hydrogen-like estimate are taken from the first calculation, so those aren't checked.", "levels_above_valence_band": {"(+2/+1)": {"VASP_eV": 2.11, "dft_eV": 2.14, "difference_as_percent_of_the_gap": 0.9}}, "formation_energy_from_the_elements_in_mid_gap": {"VASP_eV": -5.31, "dft_eV": -5.39, "difference_as_percent": -1.5}, "search_by_charge": {"+2": "It found no state more than 0.05 eV lower.", "+1": "It found no state more than 0.05 eV lower."}}, "g0w0": {"method": "Our DFT code ran G₀W₀ from r²SCAN, without spin–orbit coupling, on the host's own cell, with a k-mesh of 3×3×2, and on the defect's closed shells, with the supercell's 112 sites and one k-point. A closed shell's quasiparticle gives the level with the atoms held, and our own code corrects that for the cell's size, taking its charge as a point. VASP's energy of the relaxation that follows is added where an electron leaves, and subtracted where one arrives. A level that takes several electrons at once is the mean of its steps. These levels weren't converged in the cell's size or checked against measurements, and a d or f level can depend strongly on the functional from which G₀W₀ starts.", "host's_gap_eV": 3.85, "levels": {"(+2/+1)": {"r²SCAN's_level_as_percent_of_HSE06's_gap": 64, "doubt": "Our DFT code warned of this quasiparticle, or it mixes several of r²SCAN's orbitals.", "G₀W₀'s_level_above_its_valence_band_eV": 2.02, "as_percent_of_its_gap": 53, "steps": [{"from_charge": 2, "to_charge": 1, "G₀W₀'s_level_with_the_atoms_held_eV": 2.7, "r²SCAN's_relaxation_energy_eV": 0.61, "change_in_a_larger_supercell_eV": -0.06}]}}}}, "HSE06": {"method": {"name": "HSE06 supercell at one k-point, with the atoms relaxed from where r²SCAN left them after a search in PBEsol, and corrected for its size, with r²SCAN's changes of energy in a larger supercell of 280 atoms", "program": "Our DFT code, after the semilocal runs in VASP 6.6.1, with our own scripts for the search, the relaxations and the size correction", "known_error": "Levels of a 4f shell weren't checked against measurement. In r²SCAN, Eu's lay 1.1 and 2.9 eV nearer the valence band, in two crystals, than an empirical model of spectra puts them."}, "values": {"host_band_gap_eV": 3.31, "stable_charges": [2, 1, 0], "further_charges_may_be_stable": true, "transition_levels": [{"charges": "+2/+1", "above_valence_band_eV": 1.76, "below_conduction_band_eV": 1.55}, {"charges": "+1/0", "above_valence_band_eV": null, "below_conduction_band_eV": null}], "capture_of_a_carrier": {"charge_before": 1, "captures": "hole", "zero_phonon_line_eV": 1.76, "relaxation_energy_eV": 1.06, "mean_phonon_energy_meV": 75, "huang_rhys_factor": 14.1, "classical_barrier_to_nonradiative_capture_eV": 0.12, "emission_peak_if_radiative_eV": null, "emission_width_at_300_K_eV": null}}}, "DD-RSH-CAM": {"method": {"name": "DD-RSH-CAM supercell at one k-point, with the atoms relaxed from where r²SCAN left them after a search in PBEsol, and corrected for its size, with r²SCAN's changes of energy in a larger supercell of 280 atoms", "program": "Our DFT code, after the semilocal runs in VASP 6.6.1, with our own scripts for the search, the relaxations and the size correction", "known_error": "Levels of a 4f shell weren't checked against measurement. In r²SCAN, Eu's lay 1.1 and 2.9 eV nearer the valence band, in two crystals, than an empirical model of spectra puts them."}, "values": {"host_band_gap_eV": 4.78, "stable_charges": [2, 1, 0], "further_charges_may_be_stable": true, "transition_levels": [{"charges": "+2/+1", "above_valence_band_eV": 2.81, "below_conduction_band_eV": 1.97}, {"charges": "+1/0", "above_valence_band_eV": null, "below_conduction_band_eV": null}], "capture_of_a_carrier": {"charge_before": 1, "captures": "hole", "zero_phonon_line_eV": 2.81, "relaxation_energy_eV": 1.27, "mean_phonon_energy_meV": 78, "huang_rhys_factor": 16.4, "classical_barrier_to_nonradiative_capture_eV": 0.46, "emission_peak_if_radiative_eV": 1.54, "emission_width_at_300_K_eV": 0.78}}}}, "formation_energy_from_the_elements_in_mid_gap": {"about": "The guest comes from its element at 0 K, and any atom that it replaces returns to its own, so no compound limits their chemical potentials. The Fermi level is in the middle of HSE06's gap, and each method has its own lowest charge there. The elements have r²SCAN's structures and magnetic orders in each method, but for weak moments and moves worth under 0.05 eV, and any change that r²SCAN found in a larger supercell is added in each. Unless it's noted otherwise, the r²SCAN and rev-vdW-DF2 values are VASP's, shifted by our DFT code's difference from it on single points in r²SCAN. The HSE06 value comes from the same code and supercells as its levels, with no dispersion forces. The rev-vdW-DF2 value comes from single points in VASP on r²SCAN's structures and spins, at each charge within 0.5 eV of the lowest in r²SCAN. HSE06's and rev-vdW-DF2's formation energies haven't been checked against measurements. HSE06's value rests on elemental Ce, and a hybrid is poorly suited to a metal with partly filled d bands.", "r²SCAN": {"program": "VASP, shifted towards our DFT code", "charge": 2, "energy_eV": -5.39}, "HSE06": {"program": "our DFT code", "charge": 2, "energy_eV": -5.69, "by_charge_with_fermi_level_at_valence_band_top_eV": {"+2": -9.0, "+1": -7.25}}, "rev-vdW-DF2": {"program": "VASP, shifted towards our DFT code", "charge": 2, "energy_eV": -5.0}, "agreement": {"on_the_sign": "they agree", "spread_eV": 0.69, "spread_as_percent_of_the_mean_size": 13}}, "explaining_quantities": {"about": "These are for the first supercell, and the charges that came out stable, except those whose energy is only an estimate. Each functional relaxes from the last one's structure, and stops once it's predicted to gain under 8 meV more (16 in r²SCAN, after its first step), so distances may be a few hundredths of an Å off its own minimum, or still the last one's. One k-point can split bonds that should be equal, by as much as 6% for a soft centre in a narrow gap, and so a splitting of that size doesn't show a real distortion. A guest's move off its site may be false too. Orbitals are Kohn–Sham ones at the supercell's one k-point, which misses the band edges, and count from that functional's own valence-band top with no correction for the cell's charge, so they aren't transition levels. The nearest atoms needn't all be bonded.", "host_band_edges_on_r²SCAN's_structure_with_the_mean_potentials_aligned": {"r²SCAN": {"valence_band_top_eV": 0.0, "conduction_band_bottom_eV": 2.01}, "HSE06": {"valence_band_top_eV": -0.96, "conduction_band_bottom_eV": 2.31}}, "host_static_permittivity_in_r²SCAN_principal_values": [10.9, 10.9, 10.9], "r²SCAN": {"moments_and_shares": "within VASP's atomic spheres", "nearest_atoms_of_the_replaced_atom_Å": {"O": [1.97, 1.97, 2.01, 2.02]}, "by_charge": {"+2": {"nearest_atoms_Å": {"O": [2.09, 2.09, 2.14, 2.15]}, "guest_off_its_site_Å": 0.03, "largest_move_of_a_host_atom_Å": 0.14, "the_cell's_moment_μB": 0, "highest_filled_orbital": {"eV": -0.11, "percent_on_the_guest": 0}, "lowest_empty_orbital": {"eV": 1.11, "percent_on_the_guest": 98}}, "+1": {"nearest_atoms_Å": {"O": [2.17, 2.18, 2.22, 2.22]}, "guest_off_its_site_Å": 0.05, "largest_move_of_a_host_atom_Å": 0.24, "the_cell's_moment_μB": 1, "moment_on_the_guest_μB": 0.91, "highest_filled_orbital": {"eV": 2.65, "percent_on_the_guest": 96}, "lowest_empty_orbital": {"eV": 2.74, "percent_on_the_guest": 11}}}}, "HSE06": {"moments_and_shares": "Hirshfeld's and Voronoi's, in our DFT code", "nearest_atoms_of_the_replaced_atom_Å": {"O": [1.98, 1.98, 2.02, 2.02]}, "by_charge": {"+2": {"nearest_atoms_Å": {"O": [2.06, 2.06, 2.12, 2.12]}, "guest_off_its_site_Å": 0.03, "largest_move_of_a_host_atom_Å": 0.13, "the_cell's_moment_μB": 0, "highest_filled_orbital": {"eV": -0.1, "percent_on_the_guest": 0}, "lowest_empty_orbital": {"eV": 3.03, "percent_on_the_guest": 95}}, "+1": {"nearest_atoms_Å": {"O": [2.18, 2.19, 2.22, 2.23]}, "guest_off_its_site_Å": 0.04, "largest_move_of_a_host_atom_Å": 0.23, "the_cell's_moment_μB": 1, "moment_on_the_guest_μB": 0.99, "highest_filled_orbital": {"eV": 2.11, "percent_on_the_guest": 96}, "lowest_empty_orbital": {"eV": 4.05, "percent_on_the_guest": 1}}}}, "DD-RSH-CAM": {"moments_and_shares": "Hirshfeld's and Voronoi's, in our DFT code", "nearest_atoms_of_the_replaced_atom_Å": {"O": [1.99, 1.99, 2.03, 2.03]}, "by_charge": {"+2": {"nearest_atoms_Å": {"O": [2.06, 2.06, 2.11, 2.12]}, "guest_off_its_site_Å": 0.03, "largest_move_of_a_host_atom_Å": 0.13, "the_cell's_moment_μB": 0, "highest_filled_orbital": {"eV": -0.09, "percent_on_the_guest": 0}, "lowest_empty_orbital": {"eV": 5.46, "percent_on_the_guest": 6}}, "+1": {"nearest_atoms_Å": {"O": [2.19, 2.19, 2.23, 2.24]}, "guest_off_its_site_Å": 0.04, "largest_move_of_a_host_atom_Å": 0.23, "the_cell's_moment_μB": 1, "moment_on_the_guest_μB": 1.0, "highest_filled_orbital": {"eV": 1.07, "percent_on_the_guest": 94}, "lowest_empty_orbital": {"eV": 5.54, "percent_on_the_guest": 1}}}}}, "structure": {"host": {"relaxed_in": "r²SCAN", "relaxed_by": "our DFT code", "cell": {"a": 6.133, "c": 8.615}, "sites": [["Zn", "4a", 0, 0.225, 0], ["Zn", "4c", 0.2538, 0.2538, 0.375], ["Sn", "4b", 0.5, 0.2339, 0], ["O", "8d", 0.0103, 0.2554, 0.7561], ["O", "8d", 0.2574, 0.4776, 0.9901]], "starting_structure": "a calculated one from the Alexandria database"}, "defect_in_r²SCAN": {"supercell_vectors_Å": [[6.133, 6.133, -8.615], [6.133, -6.133, -8.615], [-6.133, 6.133, -8.615]], "the_16_nearest_atoms_from_the_guest_by_charge_Å": {"+2": [["O", 0.02, -1.72, 1.18], ["O", -1.72, 0.01, -1.2], ["O", 0.01, 1.75, 1.23], ["O", 1.75, 0.0, -1.24], ["O", 2.95, 1.63, 0.96], ["O", 1.63, 2.95, -0.98], ["O", 2.96, -1.59, 1.01], ["O", -1.59, 2.96, -1.03], ["O", -1.44, 0.04, 3.22], ["O", 0.04, -1.45, -3.23], ["O", 1.37, 0.05, 3.3], ["O", 0.06, 1.36, -3.32], ["Zn", -1.59, -3.03, 1.1], ["Zn", -3.03, -1.59, -1.12], ["O", -3.08, -1.6, 1.0], ["O", -1.59, -3.08, -1.02]], "+1": [["O", 0.02, -1.77, 1.25], ["O", -1.76, 0.03, -1.27], ["O", 1.82, 0.02, -1.28], ["O", 0.01, 1.83, 1.26], ["O", 2.98, -1.58, 1.02], ["O", -1.44, 0.06, 3.23], ["O", 2.98, 1.66, 0.96], ["O", -1.59, 2.99, -1.05], ["O", 1.65, 2.98, -0.99], ["O", 0.06, -1.44, -3.27], ["Zn", -1.57, -3.01, 1.11], ["O", 1.38, 0.08, 3.3], ["Zn", -3.01, -1.57, -1.13], ["O", -3.08, -1.58, 1.0], ["O", -1.58, -3.07, -1.03], ["O", 0.07, 1.39, -3.33]]}}}, "notes": {"on all the methods": ["Charges from +2 to −2 were calculated, in a supercell of 112 atoms whose images lie 12.2 Å apart. There, at one mean-value k-point, away from Γ, VASP relaxed 47 defect structures with PBEsol, and then, with r²SCAN, the best at each charge that the defect held. A relaxation stops, often at its first step in the second functional, once it is predicted to gain under 4 meV more in the first or 8 meV in the second (16 after its first step), and that gain is counted. One that runs out of steps may have up to 50 meV left. The size correction (after Kumagai and Oba) uses a static permittivity of 10.9. Of the structures in PBEsol, 16 began from random distortions on the reported site, at charges of +2 and +1, and one of these came to no usable end. Where PBEsol left other forms near the best there, the lowest few were relaxed in r²SCAN too. That stage found no clearly lower state that is counted. Each of two sites of Zn had its own search through the charges. The numbers here are for the site Zn2, on which the defect costs least in PBEsol at a charge of +2.", "The levels on the other site are only for information, and are from r²SCAN's energies in the first supercell, counted from HSE06's valence-band top. On Zn1 it costs 0.26 eV more in mid-gap, and has (+2/+1) at 1.49 eV; (+1/0) not settled. So a lower state on another site may have been missed.", "Only the nearest neighbours are listed, so longer bonds may be left out.", "An element's sites are numbered in the order in which the structure lists them.", "Every value leaves out spin–orbit coupling, which in r²SCAN hardly changes the host's gap.", "The host was relaxed with its symmetry kept. On a coarser k-mesh that both codes took, VASP's gap with the supercell's PAW files differs from our DFT code's in HSE06 by −0.052 eV (−1.6%), and in DD-RSH-CAM by −0.070 eV (−1.5%). The conduction-band bottom is set by our DFT code's gap, so depths below it from VASP's cells would change by as much against VASP's own.", "DD-RSH-CAM's share of exact exchange comes from the electronic permittivity in r²SCAN, and wasn't made self-consistent. Fitted to the screening in the random-phase approximation on r²SCAN's bands, its inverse range is 1.46 Å⁻¹.", "The search can still miss a lower structure. In 91 settled defects of a random sample, twelve further random starting structures at each charge that they held lowered the least energy at some Fermi level by over 0.1 eV in 11, in r²SCAN's first supercell. The median of those falls was 0.4 eV (17% of the gap), and the largest 1.9 eV. Counting unstable charges too, 27 of 424 states fell by over 0.1 eV. This record's values include no such further random structures.", "To scale any error here, 0.1 eV is 3.1% of this crystal's gap in HSE06. The tests and other runs of ours that the methods' notes cite mostly used earlier builds of the programs."], "on r²SCAN": ["Aligned by the mean electrostatic potential, HSE06's valence-band top lies 0.96 eV below r²SCAN's, and its conduction-band bottom 0.30 eV above r²SCAN's, whose gap is 2.01 eV with the supercell's settings. Unless it is said below, a deep level stays put while those edges move, so its depth changes by that edge's shift.", "With r²SCAN, VASP also relaxed the states that are stable or nearly so in a larger supercell, of 280 atoms whose images lie 16.2 Å apart, and corrected them likewise. That changed their energies by −0.02 eV at +2 and −0.08 eV at +1. The results include those changes, while the structures and the relaxation that follows a capture are the first cell's. Any other charge takes the change of the nearest one that was repeated. Counting from the valence-band top, the first cell alone gave (+2/+1) at 2.17 eV; (+1/0) not settled.", "The level (+1/0) isn't given: a further electron may well be held like the one before it, but this method can't show how deeply. It isn't known whether the defect can turn negative.", "At a charge of +2, it has 4 O at 2.09 to 2.15 Å, where Zn had 4 O at 1.97 to 2.02 Å. At a charge of +1, with one unpaired electron and 94% of the atoms' spin on one Ce, it has 4 O at 2.17 to 2.22 Å, where Zn had 4 O at 1.97 to 2.02 Å.", "These energies put the crystal 7 meV per atom above its competing phases of other formulas, which is within the functional's error, so it is taken as level with them, which narrows the chemical potentials' range or fixes them.", "Of that relaxation, 0.25 eV is the correction for the cell's size, mostly for the ions' polarisation beyond it. The motion and its forces are only those within the cell. By the forces that set off that motion, the phonons' mean energy is 71 meV, and so the Huang–Rhys factor is 8.4. That makes the band 0.49 eV wide at half its height in the cold, and 0.52 eV at 300 K. The two states' parabolas cross 0.95 eV up, which is the classical barrier to capture without light. Any error in HSE06's gap passes into these energies. Stiff modes rule the phonons' mean energy, so the Huang–Rhys factor is a lower bound. This isn't the light of a transition within Ce's own d or f shells, which wasn't calculated. The hole is taken from its band's edge, though by this method it first traps itself in this crystal, by 0.42 eV, which would lower the zero-phonon line by as much. In our tests of an earlier version of this method in GaN, emission peaks were 0.15 to 0.9 eV too low, or 4 to 26% of its gap.", "Where Ce has a partly filled d or f shell, its levels are less sure, since r²SCAN misplaces such a shell. Spin–orbit coupling is left out, though it is strong in the f shell of Ce.", "These further numbers aren't settled. By r²SCAN's own states, at +2, +1 and 0, (+1/0) lies 1.33 eV inside the conduction band. A carrier in a wide orbital is counted from its band edge there, and moves with it from r²SCAN to HSE06. The energy of so spread an electron depends on the cell. At its one k-point, the perfect crystal's lowest empty level lies 0.71 eV above the conduction-band bottom.", "These numbers aren't settled, and are only for information. With the Fermi level at the valence-band top, the formation energy came out at 1.78 eV or less at a charge of 0. A bound isn't a run's energy, but that of the next charge with a weakly bound carrier added.", "O₂ is taken as no richer than at 1000 K and 1 bar, and all else is at 0 K. With the Fermi level less than 1.78 eV above the valence-band top its energy is below zero, so it would form until it had pushed the Fermi level back.", "HSE06 often makes so wide a gap too narrow, by a few tenths of an eV or, in the widest, by over 2 eV, so levels may lie further from one edge or both than is given, and one just inside the true gap may be missed. The edges' error also passes into the formation energies of charged states, and of those with a shallow or localised carrier.", "The chemical potentials rest on energies at 0 K in r²SCAN, by our DFT code, of the elements, the host and any competing phases, each relaxed within its symmetry and searched for lower magnetic states in small cells. Those phases were picked from lists of known and predicted crystals by earlier calculations and learned potentials' estimates, so one may have been missed. Unmeasured cells that seem to be only the host with a little of the guest weren't counted.", "The potentials depend on a compound of which our lists have no measured structure. If it isn't really so stable, the defect would usually cost less."], "on HSE06": ["Our DFT code then relaxed the perfect cell and three of the defect's structures in HSE06, on the same lattice. The perfect cell's atoms moved by up to 0.02 Å, which gained 0.13 eV, and the defect's structures were given the same moves beforehand. The valence-band top and the gap of 3.31 eV are HSE06's by our DFT code for the crystal's own cell, whose atoms were relaxed likewise, but on a k-mesh and with its symmetry kept. That widened the gap by 0.04 eV.", "At each structure's end our DFT code searched for a lower electronic state, with the net spin free. The atoms were held in that search, so it can miss a state that is lower only once they have moved. At a charge of 0 it found a state 1.07 eV lower, with a net moment of 2.0 μB, which isn't counted, since a carrier is in a band or a wide orbital there, which gains too much by exchange with itself in so small a cell.", "With r²SCAN, VASP also relaxed the states that are stable or nearly so in a larger supercell, of 280 atoms whose images lie 16.2 Å apart, and corrected them likewise. That changed their energies by −0.02 eV at +2 and −0.08 eV at +1. HSE06 wasn't run in that cell, and its energies at those charges are given the same changes. Any other charge takes the change of the nearest one that was repeated.", "As the Fermi level rises through the gap, the defect's charge goes from +2 to +1, then 0. (+2/+1) lies 1.76 eV above the valence-band top and 1.55 eV below the conduction-band bottom. (+1/0) isn't settled: at a charge of 0, a further electron may well be held like the one before it, but this method can't show by how much. It isn't known whether the defect can turn negative.", "At a charge of +2, it has 4 O at 2.06 to 2.12 Å, where Zn had 4 O at 1.98 to 2.02 Å. At a charge of +1, with one unpaired electron and 98% of the atoms' spin on one Ce, it has 4 O at 2.18 to 2.23 Å, where Zn had 4 O at 1.98 to 2.02 Å.", "The defect's own relaxation in HSE06 gained 0.07 eV at +2, 0.02 eV at +1 and 0.04 eV at 0.", "At a charge of +1 the defect can capture a hole from the valence-band top, which frees 1.76 eV. The atoms then move, by 1.3 amu^½ Å in mass-weighted distance, and give 1.06 eV to phonons, so the emission peaks at 0.70 eV. Of that relaxation, 0.29 eV is the correction for the cell's size, mostly for the ions' polarisation beyond it. The motion and its forces are only those within the cell. By the forces that set off that motion, the phonons' mean energy is 75 meV, and so the Huang–Rhys factor is 14. That makes the band 0.66 eV wide at half its height in the cold, and 0.70 eV at 300 K. The two states' parabolas cross 0.12 eV up, which is the classical barrier to capture without light. Any error in HSE06's gap passes into these energies. Stiff modes rule the phonons' mean energy, so the Huang–Rhys factor is a lower bound. This isn't the light of a transition within Ce's own d or f shells, which wasn't calculated. By these energies so much of what the capture frees goes to phonons that it would hardly give light, so its peak and width are only for information. This hybrid's light, as it's calculated here, wasn't checked against measurement.", "Where Ce has a partly filled d or f shell, its levels are less sure, since its starting structures and spins come from semilocal functionals, and a hybrid too can misplace such a shell. Spin–orbit coupling is left out, though it is strong in the f shell of Ce.", "These further numbers aren't settled. By HSE06's own states, at +2, +1 and 0, (+1/0) lies 1.66 eV inside the conduction band.", "HSE06 often makes so wide a gap too narrow, by a few tenths of an eV or, in the widest, by over 2 eV, so levels may lie further from one edge or both than is given, and one just inside the true gap may be missed."], "on DD-RSH-CAM": ["Our DFT code then relaxed the perfect cell and three of the defect's structures in DD-RSH-CAM, on the same lattice. The perfect cell's atoms moved by up to 0.04 Å, which gained 0.55 eV, and the defect's structures were given the same moves beforehand. The valence-band top and the gap of 4.78 eV are DD-RSH-CAM's by our DFT code for the crystal's own cell, whose atoms were relaxed likewise, but on a k-mesh and with its symmetry kept. That widened the gap by 0.08 eV. DD-RSH-CAM's share of exact exchange falls from 100% at short range to 24% at long range, which is the inverse of the crystal's electronic permittivity, and is half way between at 0.3 Å.", "At each structure's end our DFT code searched for a lower electronic state, with the net spin free. The atoms were held in that search, so it can miss a state that is lower only once they have moved. For the states that count it found none more than 0.03 eV lower.", "With r²SCAN, VASP also relaxed the states that are stable or nearly so in a larger supercell, of 280 atoms whose images lie 16.2 Å apart, and corrected them likewise. That changed their energies by −0.02 eV at +2 and −0.08 eV at +1. DD-RSH-CAM wasn't run in that cell, and its energies at those charges are given the same changes. Any other charge takes the change of the nearest one that was repeated.", "As the Fermi level rises through the gap, the defect's charge goes from +2 to +1, then 0. (+2/+1) lies 2.81 eV above the valence-band top and 1.97 eV below the conduction-band bottom. (+1/0) isn't settled: at a charge of 0, a further electron may well be held like the one before it, but this method can't show by how much. It isn't known whether the defect can turn negative.", "That puts (+2/+1) 1.17 eV below HSE06's conduction-band bottom.", "At a charge of +2, it has 4 O at 2.06 to 2.12 Å, where Zn had 4 O at 1.99 to 2.04 Å. At a charge of +1, with one unpaired electron and 99% of the atoms' spin on one Ce, it has 4 O at 2.19 to 2.24 Å, where Zn had 4 O at 1.99 to 2.04 Å.", "In DD-RSH-CAM some of the charge is in a band at a charge of 0, so that state is left out.", "The defect's own relaxation in DD-RSH-CAM gained 0.15 eV at +2 and 0.03 eV at +1.", "At a charge of +1 the defect can capture a hole from the valence-band top, which frees 2.81 eV. The atoms then move, by 1.4 amu^½ Å in mass-weighted distance, and give 1.27 eV to phonons, so the emission peaks at 1.54 eV. Of that relaxation, 0.31 eV is the correction for the cell's size, mostly for the ions' polarisation beyond it. The motion and its forces are only those within the cell. By the forces that set off that motion, the phonons' mean energy is 78 meV, and so the Huang–Rhys factor is 16. That makes the band 0.74 eV wide at half its height in the cold, and 0.78 eV at 300 K. The two states' parabolas cross 0.46 eV up, which is the classical barrier to capture without light. Any error in DD-RSH-CAM's gap passes into these energies. Stiff modes rule the phonons' mean energy, so the Huang–Rhys factor is a lower bound. This isn't the light of a transition within Ce's own d or f shells, which wasn't calculated. This hybrid's light, as it's calculated here, wasn't checked against measurement.", "Where Ce has a partly filled d or f shell, its levels are less sure, since its starting structures and spins come from semilocal functionals, and a hybrid too can misplace such a shell. Spin–orbit coupling is left out, though it is strong in the f shell of Ce.", "These further numbers aren't settled. A state at a charge of 0 isn't counted, since some of the charge is in a band. If it is counted, then by DD-RSH-CAM's own states, at +2, +1 and 0, (+1/0) lies 1.97 eV inside the conduction band. The energy of so spread an electron depends on the cell. At its one k-point, the perfect crystal's lowest empty level lies 0.74 eV above the conduction-band bottom, and the electron gains up to 0.40 eV by exchange with itself.", "In our tests on oxides of Zn, Cd or main-group metals, DD-RSH-CAM's gap was usually wider than the measured one, in nine of them by 0.7 eV on average. So this gap may be too wide, and levels may lie nearer one edge or both than is given."]}, "run_times": ["HSE06 single point, with a search for lower states, in our DFT code (112 atoms): 18 s on one H100.", "HSE06 relaxation, with a search for lower states, in our DFT code (112 atoms): 21 s on one H200.", "HSE06 band edges of the host in our DFT code (28 atoms): 30 s on 16 vCPUs (AMD EPYC).", "HSE06 relaxation of the host's own cell in our DFT code (28 atoms): 87 s on 8 vCPUs (AMD EPYC).", "HSE06 band edges of the host in our DFT code (28 atoms): 61 s on 8 vCPUs (AMD EPYC).", "HSE06 relaxation, with a search for lower states, in our DFT code, 3 runs (112 atoms): 1,461 to 4,753 s each on 16 vCPUs (AMD EPYC, Intel Xeon).", "DD-RSH-CAM single point, with a search for lower states, in our DFT code, 2 runs (112 atoms): 274 to 419 s each on 16 vCPUs (AMD EPYC).", "DD-RSH-CAM relaxation, with a search for lower states, in our DFT code, 4 runs (112 atoms): 544 to 12,164 s each on 16 vCPUs (AMD EPYC).", "DD-RSH-CAM band edges of the host in our DFT code (28 atoms): 41 s on 16 vCPUs (AMD EPYC).", "DD-RSH-CAM relaxation of the host's own cell in our DFT code (28 atoms): 169 s on 8 vCPUs (Intel Xeon).", "DD-RSH-CAM band edges of the host in our DFT code (28 atoms): 123 s on 8 vCPUs (AMD EPYC).", "HSE06 single point, with a search for lower states, in our DFT code (112 atoms): 201 s on 16 vCPUs (AMD EPYC).", "HSE06 single point of a reference in our DFT code, 2 runs (1 to 2 atoms): 25 to 28 s each on 8 vCPUs (AMD EPYC).", "r²SCAN single point, with a search for lower states, in our DFT code, 3 runs (112 atoms): 60 to 196 s each on 16 vCPUs (AMD EPYC, Intel Xeon).", "r²SCAN single point of a reference in our DFT code, 2 runs (1 to 2 atoms): 3 to 6 s each on 8 vCPUs (AMD EPYC).", "G₀W₀ of the host in our DFT code (28 atoms): 31 s on 16 vCPUs (AMD EPYC).", "G₀W₀ of a doped supercell in our DFT code (112 atoms): 110 s on 16 vCPUs (AMD EPYC)."]}